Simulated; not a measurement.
{"title": "Ge₂H₆(g) → Ge₂H₅* + H*, at facing atoms of two dimer rows (bare Si and bare Si) on Si(001)-2×1", "sort": "dissociative adsorption", "process": "epitaxy on Si from the vapour, or its doping, pretreatment or contamination", "equation": "Ge₂H₆(g) → Ge₂H₅* + H*", "surface": "Si(001)-2×1: rows of dimers, eight to a cell. It is clean. The site is facing atoms of two dimer rows (Si and Si), which are bare. In the equation, * marks a group on the surface.", "molecules": ["digermane"], "series": [{"series": "dissociative adsorption, as the site changes (reaction: Ge₂H₆(g) → Ge₂H₅* + H*; crystal: Si; face: (001)-2×1; cover of the other sites: none)", "what_changes": "the site", "here": "at facing atoms of two dimer rows (bare Si and bare Si)"}, {"series": "dissociative adsorption, as the reaction changes (crystal: Si; face: (001)-2×1; cover of the other sites: none; at facing atoms of two dimer rows (bare Si and bare Si))", "what_changes": "the reaction", "here": "Ge₂H₆(g) → Ge₂H₅* + H*"}], "method": {"slab": "The slab has 7 atomic layers, and was built at the bulk's r²SCAN+rVV10 lattice constants. Its lowest two layers are held, as is the underside's ending of H. The top's reconstruction and cover were chosen, and weren't tested against others. For this record DFT relaxed all but the 64 held atoms of the slab's 144 (Si₁₁₂H₃₂), in a periodic cell of 15.37 by 15.37 Å at 90° (2.36 nm²) that is 27.5 Å high. Any DFT that went into making the slab beforehand, as for its lattice constants, was done in our DFT code, another plane-wave PAW code.", "dft": "Plane-wave PAW DFT in VASP 6.6.1, with a cutoff of 500 eV, the single k-point (0.25, 0.25), Gaussian smearing of 0.02 eV and a dipole correction. Each gas is one molecule in a box, at the same cutoff. The PAW datasets are VASP's Ge_d, H_GW and Si, whose projectors are applied in real space on slabs. Structures were converged on r²SCAN+rVV10's own forces, to 0.03 eV/Å unless a doubt says otherwise, by our optimiser, in which a learned potential only chooses the next point. Each energy is then a single point from a fresh start, with its total moment held at a whole number. Where a closed shell on a slab had orbitals that polarise easily, or a narrow gap, a start with opposed moments was tried too, and a triplet if that won, if the gap was narrow or, in r²SCAN+rVV10, if one atom had filled and empty levels close together. A molecule with a small gap was tried at other total moments. Other methods began from r²SCAN+rVV10's moments, and on a slab kept an open shell's total. The lowest state is given, and that search can miss a lower one. The values in HSE06-D3(BJ), rev-vdW-DF2 and RPBE are such single points on r²SCAN+rVV10's structures, and not those methods' own minima or saddles. RPBE has no dispersion term, so can put a state that dispersion binds, as it does a large adsorbed molecule, far too high. Short launches in RPBE start each run, seed its spins, and print the charges of r²SCAN+rVV10's orbitals, which they then hold still. Their energies and forces, of which VASP can warn, aren't used.", "search": "Paths were searched with the potential PET-MAD (PET-MAD-S 1.6, learned from r²SCAN without spin), with D3(BJ) added. From 2 choices of reacting atoms it relaxed 112 poses with the bonds half made, tried to climb from 16 of them to saddles, and drove the bonds from 10 other starts, and found 17 paths, repeats included. 2 of the lowest paths were then tried in DFT. The record gives one that runs downhill from the gas if there is one, and otherwise the lowest, preferring those without side reactions. A lower path, or another reaction altogether, may exist. Any barrier between the gas and the path's start wasn't searched for in DFT.", "zero_point_terms": "They are harmonic, from the vibrations of 16 atoms at and around the reacting bonds, with all the others held. Each is for r²SCAN+rVV10's own states, and needn't suit a method whose value is between others. DFT's are from central differences of 0.03 Å, which soften the turning of an X–H, so that a free H₂'s or HF's reads up to about 200i cm⁻¹. "}, "known_errors": ["This sort of step missed our check against measurements. Against 3 measured activation energies of hydrides' and HCl's sticking on Si(001) and Ge(001), with zero-point terms added and the lowest of our mechanisms for each, r²SCAN+rVV10 was off by 0.33 eV on average (98% of their mean size), and too low in each. On the same structures the error was 0.26 eV (77%) in HSE06-D3(BJ), 0.21 eV (62%) in rev-vdW-DF2, 0.19 eV (57%) in RPBE. An apparent activation energy of sticking is only a rough measure of the saddle's energy from the gas. These checks, and any counts of repeated searches, are from calculations in our DFT code, another code. On our DFT code's structures for 81 cases, VASP's barriers and energies differed from that code's by a mean 0.016 eV in r²SCAN+rVV10 (1.4% of their mean size), by 0.009 eV or less in HSE06-D3(BJ) and RPBE (under 1%), and by 0.031 eV in rev-vdW-DF2 (3%). In the 38 quickest of 64 cases that were repeated whole, r²SCAN+rVV10's values differed by a median 0.013 eV (1%). But three of those searches ended with another path or site, and had values up to fourfold, or 1.5 eV, apart.", "In 94 random steps of this kind, a second search with two to four times the tries found a path more than 0.1 eV lower, or one with no barrier, in 6, where barriers averaged 1.0 eV. Six slower ones hadn't ended, and neither search can find a mechanism that wasn't among its routes.", "In our DFT code, a finer k-mesh moved barriers and reaction energies by under 0.01 eV on average (under 1%), and by 0.17 eV at most.", "Energies are electronic ones, extrapolated to no smearing, with no zero-point, thermal or entropy terms and no spin–orbit coupling. They hold for this slab and coverage, and the slab's size wasn't varied for this case."], "doubts": ["Some of these results are doubtful; see the notes after them."], "reacting_bonds": {"site_and_mechanism": "Ge₂H₅ goes to a surface Si atom and H to the other", "bonds_to_form": ["Ge146–Si11", "H147–Si10"], "bonds_to_break": ["Ge146–H147"]}, "outcome": "No barrier was found along this path. DFT followed it downhill to the reacted state. It starts 0.27 eV below the reactants apart, with the gas's nearest atom 3.3 Å from one of the surface's. That took a rough scan of the bonds' lengths out of a shallow minimum, which rose by no more than 0.04 eV. The gas can also stay whole, as the adsorbed complex, and the barrier from that is unknown.", "values": [{"quantity": "barrier from the path's start to its end", "definition": "No saddle was found, in r²SCAN+rVV10. The other methods didn't test that.", "eV": {"r²SCAN+rVV10": 0.0}}, {"quantity": "adsorption energy", "definition": "The energy of the adsorbed complex less that of the reactants apart. It's negative where the gas binds, before it reacts. Only places near the reacting sites were searched.", "eV": {"r²SCAN+rVV10": -0.71, "HSE06-D3(BJ)": -0.91, "rev-vdW-DF2": -0.69, "RPBE": 0.15}, "agreement": "The slab's 3 methods with dispersion agree on the sign, and span 0.22 eV, or 31% of r²SCAN+rVV10's value. RPBE, without dispersion, has the opposite sign to r²SCAN+rVV10.", "zero_point_term_to_add_eV": {"r²SCAN+rVV10": 0.0}}, {"quantity": "reaction energy", "definition": "The energy of the path's end less that of the reactants apart. It's negative where the step releases energy. The product is the minimum in which this path ends, relaxed again from a start with unpaired spins, and may not be the lowest.", "eV": {"r²SCAN+rVV10": -2.63, "HSE06-D3(BJ)": -2.67, "rev-vdW-DF2": -2.16, "RPBE": -1.48}, "agreement": "The slab's 3 methods with dispersion agree on the sign, and span 0.51 eV, or 19% of r²SCAN+rVV10's value. RPBE, without dispersion, has the same sign as r²SCAN+rVV10.", "zero_point_term_to_add_eV": {"r²SCAN+rVV10": 0.03}}], "notes": ["HSE06-D3(BJ)'s exact exchange is on VASP's coarser grid (PRECFOCK = Fast). "], "states": {"about": "All of these are r²SCAN+rVV10's, unless a key names another method. An atom's number is its place in the cell, and a bonded neighbour is any atom within about 1.3 times the sum of the covalent radii, which at a saddle can be a mere contact. Energies count from the surface before the step, with any arriving gas far away. Stiff vibrations are the harmonic ones above 1300 cm⁻¹, of the atoms around the reacting bonds alone. An atom's moment is that within its Voronoi cell. A slab's gap and edges are those of the whole thin slab at its k-points, surface states and underside included, so they aren't the material's own. Those points omit Γ, so they can overstate even the slab's gap, and serve only to compare states. Where a molecule has no bound empty level, its LUMO is a state of its box. The dipole is the whole cell's, and is positive where its positive end is on top. Bader's charges are left out where their basins were doubtful, and on a slab with covalent bonds between like atoms, where their signs can mislead. Hirshfeld's are on another scale, and are usually several times smaller. ", "in_order": [{"state": "the surface before the step", "is": "a minimum", "bonded_neighbours_Å": {"Si10": "Si22 2.33, Si26 2.33, Si9 2.34", "Si11": "Si12 2.34, Si23 2.39, Si27 2.39"}, "hirshfeld_charges_e": {"Si10": 0.1, "Si11": -0.08}, "gap_eV": {"r²SCAN+rVV10": 0.58, "HSE06-D3(BJ)": 0.94}, "band_edges_from_the_vacuum_eV": {"r²SCAN+rVV10": {"highest_filled": -5.35, "lowest_empty": -4.77}, "HSE06-D3(BJ)": {"highest_filled": -5.5, "lowest_empty": -4.56}}, "dipole_e_Å": -0.33}, {"state": "the arriving gas", "is": "a molecule of Ge₂H₆", "lengths_Å": {"Ge146–H147": 1.53}, "stiff_vibrations_per_cm": [2128, 2134, 2143, 2146, 2154, 2157], "bonded_neighbours_Å": {"Ge146": "H149 1.53, H148 1.53, H147 1.53, Ge145 2.40", "H147": "Ge146 1.53"}, "hirshfeld_charges_e": {"Ge146": 0.19, "H147": -0.06}, "homo_lumo_gap_eV": {"r²SCAN+rVV10": 6.94, "HSE06-D3(BJ)": 7.16}}, {"state": "the adsorbed complex", "is": "a minimum off the path, the lowest that was found with the gas whole, which may lie at another site", "energy_eV": -0.71, "lengths_Å": {"Ge146–H147": 1.63, "H147–Si11": 1.76, "Ge146–Si11": 3.2}, "stiff_vibrations_per_cm": [1705, 2107, 2132, 2155, 2159, 2173], "bonded_neighbours_Å": {"Si11": "H147 1.76, Si23 2.35, Si27 2.36, Si12 2.41", "Ge146": "H149 1.52, H148 1.52, H147 1.63, Ge145 2.41", "H147": "Ge146 1.63, Si11 1.76"}, "hirshfeld_charges_e": {"Si11": 0.09, "Ge146": 0.25, "H147": -0.06}, "gap_eV": {"r²SCAN+rVV10": 0.65, "HSE06-D3(BJ)": 1.01}, "dipole_e_Å": 0.14, "other_bonds_since_the_reactants": "Si11–H147 formed"}, {"state": "the path's start", "is": "no minimum, but the point from which DFT's free relaxation began, as the potential's search placed it", "energy_eV": -0.27, "lengths_Å": {"Ge146–Si11": 5.04, "H147–Si10": 3.31, "Ge146–H147": 1.53}}, {"state": "the path's end", "is": "a minimum", "energy_eV": -2.63, "lengths_Å": {"Ge146–Si11": 2.38, "H147–Si10": 1.49, "Ge146–H147": 3.99}, "stiff_vibrations_per_cm": [1683, 2102, 2119, 2123, 2155, 2162], "bonded_neighbours_Å": {"Si10": "H147 1.49, Si26 2.36, Si22 2.36, Si9 2.40", "Si11": "Si23 2.35, Si27 2.36, Si12 2.39, Ge146 2.38", "Ge146": "H148 1.53, H149 1.53, Si11 2.38, Ge145 2.43", "H147": "Si10 1.49"}, "hirshfeld_charges_e": {"Si10": 0.06, "Si11": 0.01, "Ge146": 0.13, "H147": -0.07}, "moments_muB": {"cell": 0.0, "Si12": 0.65, "Si9": -0.63}, "gap_eV": {"r²SCAN+rVV10": 0.6, "HSE06-D3(BJ)": 0.94}, "dipole_e_Å": 0.16, "other_bonds_since_the_reactants": "Si7–H150 formed"}]}, "structures": {"about": "Positions in Å of the reacting groups and the atoms that hold them, with the vacuum along +z. The slab is periodic in its plane, so two bonded atoms may be printed a cell apart. The minima and saddles are r²SCAN+rVV10's.", "the path's start": "Si7 8.67 3.85 14.54; Si9 0.63 7.69 15.27; Si10 2.86 7.69 14.56; Si11 8.33 7.69 15.27; Si12 10.55 7.69 14.53; Si22 3.74 5.66 13.81; Si23 7.79 5.88 13.81; Si26 3.74 9.71 13.81; Si27 7.80 9.50 13.80; Ge145 6.24 4.97 18.72; Ge146 4.63 6.75 18.57; H147 3.55 6.42 17.55; H148 3.95 6.94 19.92; H149 5.30 8.06 18.18; H150 7.30 5.09 17.62; H151 6.97 5.05 20.06; H152 5.57 3.60 18.59", "the path's end": "Si7 8.64 3.85 14.72; Si9 0.80 7.69 14.93; Si10 3.20 7.69 14.96; Si11 8.49 7.64 14.93; Si12 10.87 7.67 14.87; Si22 3.74 5.71 13.79; Si23 7.82 5.77 13.66; Si26 3.73 9.67 13.80; Si27 7.78 9.57 13.77; Ge145 7.69 4.86 17.60; Ge146 7.57 7.23 17.08; H147 3.67 7.69 16.38; H148 8.29 7.91 18.25; H149 6.08 7.57 17.16; H150 7.78 3.97 16.23; H151 8.92 4.37 18.34; H152 6.41 4.24 18.17"}, "notes_on_the_results": {"doubts": ["A further relaxation, which began with an unpaired electron on each lone dangling bond, lowered the path's end by 0.30 eV in r²SCAN+rVV10, and the values use that form. The way to it wasn't calculated, and any other state with two such bonds may be too high by about as much."]}, "run_times": ["relaxations with the learned potential PET-MAD and D3(BJ) (144 atoms): 48 s on 8 vCPUs (AMD EPYC).", "r²SCAN+rVV10 relaxation in VASP, with the learned potential PET-MAD choosing the steps, 10 runs (144 to 155 atoms): 725 to 5,684 s each on 32 vCPUs (AMD EPYC, Intel Xeon).", "r²SCAN+rVV10 single point in VASP, after a rough start in RPBE, 11 runs (144 to 152 atoms): 917 to 3,947 s each on 32 vCPUs (AMD EPYC, Intel Xeon).", "search for the step's paths with the learned potential PET-MAD and D3(BJ) (152 atoms): 3,325 s on 16 vCPUs (AMD EPYC).", "r²SCAN+rVV10 relaxation of a molecule in VASP, with the learned potential PET-MAD choosing the steps, 3 runs (8 atoms): 113 to 3,144 s each on 8 vCPUs (AMD EPYC).", "r²SCAN+rVV10 single point of a molecule in VASP, after a rough start in RPBE (8 atoms): 143 s on 8 vCPUs (AMD EPYC).", "r²SCAN+rVV10 search for saddles and their ends in VASP, with the learned potential PET-MAD choosing the steps (152 atoms): 64,257 s on 32 vCPUs (AMD EPYC).", "rev-vdW-DF2 single point of a molecule in VASP, after a rough start in RPBE (8 atoms): 99 s on 8 vCPUs (Intel Xeon).", "RPBE single point of a molecule in VASP, after a rough start in RPBE (8 atoms): 39 s on 8 vCPUs (Intel Xeon).", "HSE06-D3(BJ) single point of a molecule in VASP, after a rough start in RPBE (8 atoms): 39 s on 8 vCPUs (Intel Xeon).", "rev-vdW-DF2 single point in VASP, after a rough start in RPBE, 2 runs (144 to 152 atoms): 475 to 596 s each on 16 vCPUs (AMD EPYC).", "RPBE single point in VASP, after a rough start in RPBE, 2 runs (144 to 152 atoms): 305 to 366 s each on 16 vCPUs (AMD EPYC, Intel Xeon).", "HSE06-D3(BJ) single point in VASP, after a rough start in RPBE, 3 runs (144 to 152 atoms): 1,220 to 9,492 s each on 32 vCPUs (AMD EPYC, Intel Xeon).", "rev-vdW-DF2 single point in VASP, after a rough start in RPBE (152 atoms): 1,477 s on 32 vCPUs (Intel Xeon).", "RPBE single point in VASP, after a rough start in RPBE (152 atoms): 542 s on 32 vCPUs (AMD EPYC).", "r²SCAN+rVV10 force constants by finite differences in VASP, 3 runs (144 to 152 atoms): 10,867 to 53,098 s each on 32 vCPUs (AMD EPYC).", "r²SCAN+rVV10 force constants by finite differences in VASP (8 atoms): 2,237 s on 8 vCPUs (Intel Xeon)."]}